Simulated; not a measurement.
{"formula": "CsRbSiSeS2", "space_group": "C2/m", "property": "band gap", "method": {"name": "HSE06, without phonons or spin–orbit coupling, but for the values that name the coupling", "program": "dft", "known_error": "In our tests on 150 semiconductors to which it gave 1 to 4 eV, HSE06 missed the measured gap by 0.3 eV on average, and was up to about 1 eV too narrow in ionic ones."}, "notes": ["Coordinates of k are in the reciprocal axes of the conventional cell."], "values": {"band_gap_eV": 3.61, "gap_type": "indirect", "valence_top_at": "zone-boundary point k = (1, 0, 0)", "conduction_bottom_at": "zone-boundary point k = (1, 0, −0.5)", "least_direct_gap_eV": 3.7, "least_direct_gap_at": "zone-boundary point k = (1, 0, −0.5)", "band_gap_with_spin_orbit_eV": 3.59}, "structure": {"cell": {"a": 13.646, "b": 7.028, "c": 9.939, "beta": 126.74}, "sites": [["Cs", "4i", 0.2111, 0, 0.8257], ["Rb", "4i", 0.425, 0, 0.6424], ["Si", "4i", 0.116, 0, 0.1774], ["Se", "4i", 0.1119, 0, 0.3971], ["S", "4g", 0, 0.23, 0], ["S", "4i", 0.2884, 0, 0.2322]], "relaxed_in": "r²SCAN+rVV10", "starting_structure": "a calculated one from the Open Quantum Materials Database"}, "ground_state": {"method": "r²SCAN+rVV10", "program": "dft", "energy_above_hull_meV_per_atom": 0, "band_gap_eV": 2.99, "magnetic_order": "none"}, "notes_on_the_results": {"notes": ["The gap with spin–orbit coupling is HSE06's, less the 0.02 eV that the coupling takes from the gap in r²SCAN on this structure."]}, "run_times": {"this_property": ["HSE06 single point with band energies (12 atoms, 30 k-points, bands at 5 k-points): 12 s on 16 vCPUs (AMD EPYC).", "r²SCAN single point, 2 runs (12 atoms): 7 s (30 k-points) and 45 s (108 k-points) on 4 vCPUs.", "r²SCAN single point with band energies (12 atoms, 30 k-points, bands at 63 k-points): 11 s on 16 vCPUs (Intel Xeon).", "r²SCAN single point with band energies (12 atoms, 30 k-points, bands at 10 k-points): 7 s on 4 vCPUs (AMD EPYC).", "r²SCAN+SOC single point with band energies (12 atoms, 30 k-points, with a search for the band edges over many further k-points): 16 s on 16 vCPUs (AMD EPYC).", "Together these used 14 vCPU-minutes.", "Of these, the runs added for a study of the band edges with spin–orbit coupling (methods run: r²SCAN, r²SCAN+SOC) used 11 vCPU-minutes.", "A calculation may also rest on runs that weren't added for it."]}}